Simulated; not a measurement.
{"material": "amorphous SiO₂/largely crystalline HfO₂ with an oxide layer of 50% Cs and 50% Tl", "family": "dipole layers between amorphous silica and largely crystalline hafnia", "design": {"dopant": "Tl", "codopant": "Cs", "share": 50}, "added_cations_1e14_per_cm2": {"Cs": 3.63, "Tl": 3.63}, "method": "Learned potentials made this structure. NEP89 quenched the two films, and PET-MAD relaxed them, and then, with every mass set to 25 u, melted the middle of the stack at 5000 K, held it at 3200 K for 4.5 ps, cooled it to 1400 K in 9 ps and then to 100 K, and relaxed it. r²SCAN at 500 eV (PAW, Γ point, dipole correction) then relaxed it for up to 12 steps, towards 0.12 eV/Å. Atoms tagged 0 stayed where the potentials put them, and those tagged 2 moved as one body. The undoped stacks' and crystalline oxides' values were calculated beforehand in the DFT code, with the same PAW files. A threshold shift is the vacuum step of a blank, which is the same stack with a layer of HfO₂, less this stack's.", "check_against_measurements": "This method missed its check: for six elements, differences between mean shifts were 0.32 V off, where 0.25 was allowed and predicting no change gives 0.44. That supports a large change's direction, and not its size. The other quantities are unchecked. No measured shift was compared for Cs. No measured shift was compared for Tl.", "limits": "There is no silicon channel, gate metal or fixed charge, and the layer was put at the interface by hand. The potentials have no explicit long-range electrostatics. PET-MAD's energies favour large dipoles more than r²SCAN's do, so it probably exaggerates differences between layers. The slab's free faces can set its gap. The melt's height is fixed by an assumed volume for each oxide, which the added thickness mostly repeats.", "note": "This is one small glass. Its step scatters from glass to glass by 0.6 to 1.2 V, depending on the layer, so only the mean of many is a prediction. A state's shares are as the DFT code divides it among the atoms, and another division would give other shares.", "zero_of_the_shifts": "The blank only adds HfO₂ to HfO₂, which should shift nothing, yet its vacuum step lies 0.26 ± 0.05 V from that of the stack with no layer, for an unknown cause. So the zero of these shifts is unsure by about that much, and those from the blank were mostly more negative than the measured ones.", "threshold_shift_of_all_cells_V": {"mean": -1.722, "standard_error": 0.103, "cells": 122, "mean_from_the_stack_with_no_layer": -1.457}, "r2SCAN": {"vacuum_step_hafnia_less_silica_eV": -0.861, "slab_gap_eV": 3.695, "highest_filled_state_shares": {"O": 0.68, "Si": 0.03, "Hf": 0.02, "Tl": 0.27, "Cs": 0.01}, "lowest_empty_state_shares": {"O": 0.32, "Si": 0.03, "Hf": 0.01, "Tl": 0.54, "Cs": 0.1}, "threshold_shift_V": -0.115, "largest_force_left_eV_per_angstrom": 0.6, "dopants": {"Cs": {"effective_coordination_number": 5.68, "oxygen_bond_angstrom": 3.141, "share_of_its_oxygens_on_Si": 0.45, "share_of_its_oxygens_on_Hf": 0.7}, "Tl": {"effective_coordination_number": 3.78, "oxygen_bond_angstrom": 2.612, "share_of_its_oxygens_on_Si": 0.44, "share_of_its_oxygens_on_Hf": 0.75}}, "Si_O_Si_bridges": 44, "oxygens_on_one_Si": 8, "O_O_bonds": 0}, "structure_from_the_learned_potentials": {"cell_angstrom": [10.5, 10.5, 30.0], "elements": "O O O O O O Si O Si Si Si O O O O O Si Si Si O O O O O O Si Si Si O O O Si O O O O Si O O O O Si O O O O Si Si O O Si Si O O Si O O O O O Si Si Si Si O O O Si O O O Si O O Hf O O Hf O Hf O O O Hf O Hf O O O O Hf O Hf Hf Hf Hf O O O O O O Hf O O O Hf O Hf O O O O Hf O O Hf Hf O O O Hf O O Hf O Hf O O O Hf Hf O O O Hf Hf O O O O Hf O O Tl O Cs Cs Tl Cs O Cs Tl O O Tl", "tags": "101110011011010001010010011000100001011110010000100011110011111001010101211122122221221112212111211211222111121122221212211221122111221221112221111111111111", "positions_angstrom": [[7.755, 2.347, 10.125], [5.072, 6.774, 6.483], [4.436, 6.937, 9.962], [8.007, 4.27, 11.748], [0.282, 8.731, 12.361], [7.881, 7.636, 6.146], [1.552, 8.604, 6.488], [6.085, 8.626, 10.701], [3.183, 5.891, 9.667], [4.148, 9.952, 6.321], [7.398, 9.545, 10.689], [4.766, 4.869, 16.871], [2.979, 3.093, 6.39], [3.12, 2.462, 11.885], [3.766, 5.393, 8.213], [9.77, 1.144, 8.577], [4.413, 2.364, 6.622], [6.305, 0.711, 13.019], [8.202, 1.289, 8.981], [3.195, 4.737, 10.775], [1.189, 4.68, 7.972], [5.832, 3.13, 6.314], [10.287, 0.919, 12.047], [2.469, 7.542, 7.353], [9.342, 5.638, 5.424], [9.274, 8.106, 12.275], [3.463, 0.88, 11.793], [9.357, 4.074, 5.871], [6.7, 7.83, 8.337], [0.802, 9.751, 7.352], [1.569, 6.357, 9.673], [0.252, 5.694, 8.833], [4.373, 0.968, 5.773], [9.897, 6.681, 7.832], [2.63, 5.498, 5.89], [7.097, 6.205, 10.311], [3.447, 0.871, 8.775], [6.826, 2.267, 12.823], [0.748, 9.974, 10.016], [5.472, 3.51, 11.045], [9.278, 6.479, 12.053], [7.42, 2.819, 6.593], [1.883, 1.278, 8.591], [4.135, 4.502, 13.272], [0.444, 3.66, 5.783], [4.423, 2.023, 8.21], [1.805, 4.212, 6.515], [0.62, 0.262, 8.591], [7.202, 0.081, 11.859], [3.784, 10.035, 7.913], [9.432, 7.019, 6.292], [6.34, 7.835, 6.76], [4.708, 0.589, 12.753], [9.616, 5.161, 9.855], [6.018, 7.32, 9.768], [1.292, 3.124, 16.684], [8.34, 2.939, 5.185], [7.462, 1.465, 7.527], [8.319, 8.48, 13.472], [3.862, 0.539, 10.277], [4.054, 3.851, 11.852], [8.47, 5.604, 10.946], [3.87, 6.274, 16.916], [3.541, 6.37, 6.938], [8.438, 3.956, 7.269], [7.621, 10.342, 9.33], [2.795, 9.296, 5.615], [6.979, 3.058, 11.397], [5.598, 9.187, 6.195], [8.712, 8.64, 10.85], [0.24, 7.899, 5.749], [0.693, 10.177, 11.662], [7.801, 3.073, 22.796], [2.445, 5.558, 17.308], [7.385, 6.118, 20.726], [9.151, 5.152, 21.221], [7.8, 10.074, 22.797], [3.962, 1.319, 23.294], [5.829, 10.327, 18.475], [1.297, 6.568, 24.389], [7.844, 1.321, 24.754], [10.329, 6.57, 22.995], [10.328, 3.07, 22.997], [6.554, 2.594, 21.047], [2.592, 4.819, 24.765], [1.297, 3.068, 24.389], [6.212, 4.538, 20.869], [3.932, 6.994, 15.501], [9.159, 8.13, 21.163], [7.844, 4.82, 24.752], [6.552, 3.067, 24.384], [3.966, 8.499, 21.128], [9.214, 4.819, 23.281], [4.482, 1.359, 18.95], [3.22, 3.542, 17.192], [9.082, 10.062, 20.581], [0.151, 1.318, 24.81], [6.371, 2.325, 19.06], [8.376, 1.399, 21.072], [5.405, 1.318, 24.815], [4.29, 7.31, 18.154], [4.15, 1.776, 17.007], [1.298, 10.067, 24.39], [0.15, 4.82, 24.811], [2.551, 6.572, 22.808], [3.285, 3.072, 19.089], [7.729, 1.175, 17.957], [6.474, 7.817, 20.26], [5.022, 8.687, 19.366], [10.327, 10.068, 22.998], [3.25, 10.189, 19.254], [4.847, 1.497, 21.076], [5.075, 10.068, 23.002], [6.551, 6.567, 24.383], [2.592, 1.322, 24.766], [5.404, 8.317, 24.814], [8.979, 7.165, 17.169], [9.214, 1.319, 23.282], [8.399, 6.196, 18.989], [2.549, 3.073, 22.806], [7.802, 6.572, 22.796], [10.381, 4.103, 17.641], [9.59, 5.404, 16.411], [2.592, 8.321, 24.763], [3.964, 8.318, 23.292], [1.446, 7.664, 20.562], [10.304, 6.625, 20.053], [5.404, 4.818, 24.814], [7.844, 8.32, 24.751], [9.739, 8.503, 15.849], [2.15, 9.428, 20.766], [8.011, 9.319, 15.286], [0.15, 8.317, 24.811], [5.075, 3.068, 23.002], [10.35, 7.764, 18.442], [6.551, 10.067, 24.384], [9.215, 8.318, 23.281], [7.245, 8.031, 16.528], [8.592, 10.134, 18.748], [0.473, 10.472, 20.346], [5.076, 6.567, 23.0], [3.962, 4.818, 23.293], [2.549, 10.074, 22.807], [9.114, 2.623, 17.997], [3.214, 5.657, 20.111], [8.26, 0.634, 16.176], [9.323, 2.767, 14.361], [0.738, 10.484, 17.271], [0.576, 2.899, 10.922], [1.521, 6.279, 14.093], [6.531, 0.011, 14.4], [3.971, 9.78, 15.454], [1.069, 2.701, 20.529], [2.233, 10.434, 12.225], [0.6, 4.933, 19.284], [5.878, 5.66, 14.544]]}, "structure_after_r2SCAN": {"cell_angstrom": [10.5, 10.5, 30.0], "elements": "O O O O O O Si O Si Si Si O O O O O Si Si Si O O O O O O Si Si Si O O O Si O O O O Si O O O O Si O O O O Si Si O O Si Si O O Si O O O O O Si Si Si Si O O O Si O O O Si O O Hf O O Hf O Hf O O O Hf O Hf O O O O Hf O Hf Hf Hf Hf O O O O O O Hf O O O Hf O Hf O O O O Hf O O Hf Hf O O O Hf O O Hf O Hf O O O Hf Hf O O O Hf Hf O O O O Hf O O Tl O Cs Cs Tl Cs O Cs Tl O O Tl", "tags": "101110011011010001010010011000100001011110010000100011110011111001010101211122122221221112212111211211222111121122221212211221122111221221112221111111111111", "positions_angstrom": [[7.768, 2.359, 10.111], [5.072, 6.774, 6.483], [4.473, 6.897, 9.99], [8.044, 4.28, 11.76], [0.481, 8.627, 12.263], [7.881, 7.636, 6.146], [1.552, 8.604, 6.488], [6.148, 8.613, 10.722], [3.192, 5.87, 9.675], [4.148, 9.952, 6.321], [7.474, 9.524, 10.716], [5.642, 5.317, 16.867], [2.979, 3.093, 6.39], [3.334, 2.462, 12.055], [3.766, 5.393, 8.213], [9.77, 1.144, 8.577], [4.413, 2.364, 6.622], [6.476, 0.707, 13.063], [8.202, 1.289, 8.981], [3.2, 4.669, 10.736], [1.189, 4.68, 7.972], [5.832, 3.13, 6.314], [10.324, 0.77, 12.068], [2.469, 7.542, 7.353], [9.342, 5.638, 5.424], [9.432, 8.094, 12.312], [3.624, 0.87, 11.847], [9.357, 4.074, 5.871], [6.7, 7.83, 8.337], [0.802, 9.751, 7.352], [1.587, 6.355, 9.662], [0.252, 5.694, 8.833], [4.373, 0.968, 5.773], [9.897, 6.681, 7.832], [2.63, 5.498, 5.89], [7.156, 6.22, 10.315], [3.447, 0.871, 8.775], [6.844, 2.29, 12.787], [0.818, 9.939, 9.985], [5.532, 3.575, 10.998], [9.315, 6.464, 12.098], [7.42, 2.819, 6.593], [1.883, 1.278, 8.591], [4.284, 4.739, 13.178], [0.444, 3.66, 5.783], [4.423, 2.023, 8.21], [1.805, 4.212, 6.515], [0.62, 0.262, 8.591], [7.325, 0.056, 11.891], [3.784, 10.035, 7.913], [9.432, 7.019, 6.292], [6.34, 7.835, 6.76], [4.869, 0.477, 12.812], [9.646, 5.148, 9.869], [6.048, 7.311, 9.783], [2.268, 3.623, 16.929], [8.34, 2.939, 5.185], [7.462, 1.465, 7.527], [8.678, 8.531, 13.631], [3.929, 0.606, 10.285], [4.141, 3.912, 11.848], [8.518, 5.615, 10.964], [4.801, 6.724, 17.219], [3.541, 6.37, 6.938], [8.438, 3.956, 7.269], [7.66, 10.328, 9.352], [2.795, 9.296, 5.615], [7.014, 3.082, 11.374], [5.598, 9.187, 6.195], [8.779, 8.617, 10.916], [0.24, 7.899, 5.749], [0.822, 10.118, 11.627], [8.824, 3.503, 23.067], [3.564, 6.001, 18.036], [8.384, 6.593, 21.025], [10.15, 5.625, 21.455], [8.823, 10.504, 23.068], [4.985, 1.75, 23.565], [6.767, 10.748, 18.79], [2.319, 6.999, 24.66], [8.867, 1.752, 25.025], [11.351, 7.001, 23.266], [11.35, 3.5, 23.268], [7.561, 3.036, 21.326], [3.614, 5.249, 25.036], [2.32, 3.499, 24.66], [7.246, 4.982, 21.138], [4.422, 7.423, 15.81], [10.202, 8.536, 21.394], [8.867, 5.251, 25.023], [7.574, 3.498, 24.654], [4.926, 8.903, 21.404], [10.237, 5.25, 23.552], [5.41, 1.813, 19.307], [4.156, 3.993, 17.524], [10.027, 10.473, 20.829], [1.173, 1.749, 25.08], [7.332, 2.724, 19.358], [9.364, 1.824, 21.318], [6.427, 1.748, 25.086], [5.436, 7.766, 18.343], [5.167, 2.284, 17.347], [2.32, 10.498, 24.66], [1.173, 5.25, 25.082], [3.573, 7.003, 23.079], [4.186, 3.464, 19.424], [8.519, 1.442, 18.185], [7.488, 8.341, 20.612], [6.012, 9.1, 19.676], [11.35, 10.499, 23.269], [4.21, 10.604, 19.537], [5.839, 1.93, 21.378], [6.098, 10.499, 23.273], [7.574, 6.998, 24.654], [3.614, 1.752, 25.037], [6.426, 8.748, 25.085], [9.756, 7.566, 17.341], [10.237, 1.75, 23.553], [9.264, 6.724, 19.22], [3.572, 3.504, 23.077], [8.824, 7.003, 23.067], [11.177, 4.429, 17.76], [10.32, 5.781, 16.586], [3.615, 8.752, 25.034], [4.986, 8.749, 23.563], [2.439, 8.049, 20.653], [11.264, 7.045, 20.134], [6.427, 5.249, 25.085], [8.866, 8.751, 25.022], [10.366, 8.909, 15.923], [3.115, 9.814, 21.014], [8.576, 9.588, 15.37], [1.172, 8.748, 25.082], [6.098, 3.499, 23.273], [11.28, 8.112, 18.474], [7.574, 10.498, 24.655], [10.238, 8.749, 23.552], [7.952, 8.354, 16.711], [9.544, 10.501, 18.976], [1.424, 10.853, 20.588], [6.098, 6.998, 23.271], [4.985, 5.249, 23.564], [3.572, 10.505, 23.078], [9.941, 2.919, 17.992], [4.232, 6.036, 20.399], [8.696, 0.899, 16.341], [8.358, 3.76, 15.051], [1.463, 10.909, 17.383], [0.498, 2.987, 11.707], [1.989, 6.765, 14.252], [6.932, 0.166, 14.465], [4.734, 10.196, 16.072], [1.923, 3.144, 20.805], [2.343, 10.454, 12.203], [1.34, 5.252, 19.394], [5.936, 6.291, 14.255]]}, "run_times": ["melt and quench of 2 cells with the learned potential PET-MAD, 64 runs (156 atoms): 1,880 to 4,487 s each on 4 vCPUs (AMD EPYC, Intel Xeon).", "r²SCAN relaxation, 124 runs (156 atoms): 123 to 1,184 s each on 16 vCPUs (AMD EPYC, Intel Xeon).", "HSE06 single point, 4 runs (156 atoms): 455 to 1,571 s each on 16 vCPUs (AMD EPYC, Intel Xeon)."]}